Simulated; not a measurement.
{"formula": "NiPd3Zn12", "space_group": "P4/mmm", "property": "relaxed structure and formation energy", "method": {"name": "r²SCAN", "program": "dft", "known_error": "On alloys and other crystals with few anions or none in our tests, it missed measured formation enthalpies by 0.05 eV per atom and volumes by 1.5% on average. Its competing phases and elements may have used any of our builds. Put on one zero, their energies agreed within 0.13 meV per atom in nine of ten, but about one magnetic run in fifty ended in another state."}, "notes": ["A learned potential took the relaxation's first steps, and DFT finished it. No distortion of lower symmetry was looked for, except any that an order of spins or orbitals brings, so the crystal may be unstable against one.", "The hull is built from a list of measured and predicted phases of these elements, in the same method. Most of those were relaxed by a learned potential and then loosely by DFT, which in a few left the potential's cell as it was.", "In our tests the cohesive energies of 22 transition metals missed by 0.4 eV per atom on average, and a compound carries its elements' errors in proportion.", "The states at the Fermi level are averaged over about 0.1 eV.", "A label such as Pd1 counts that element's sites, in the structure's order.", "The formation energy is relative to ferromagnetic fcc Ni, fcc Pd (ferromagnetic in r²SCAN, unlike the real metal; the moments lower that metal by about 10 meV per Pd atom) and hcp Zn.", "Our list of phases has no other structure of this formula, so none was compared."], "values": {"formation_energy_eV_per_atom": -0.305, "energy_above_hull_meV_per_atom": 28, "cohesive_energy_eV_per_atom": 2.47, "band_gap_eV": 0.0, "states_at_fermi_level_per_eV_per_atom": 0.29, "unenhanced_sommerfeld_coefficient_mJ_per_K2_per_mol_of_atoms": 0.69, "density_g_per_cm3": 8.91, "volume_Å3_per_atom": 13.55, "magnetic_order": "none", "dimensions_of_bonding": 3, "is_polar": false, "nearest_neighbours_Å": {"Ni–Zn": 2.59, "Zn–Zn": 2.59, "Pd–Zn": 2.68}, "neighbours": {"Ni": "12 Zn (8 at 2.59 and 4 at 2.68 Å) [cuboctahedron]", "Pd1 and Pd2": "12 Zn at 2.68 to 2.70 Å [cuboctahedron]", "Zn1": "8 Zn at 2.59 Å and 4 Ni at 2.68 Å [cuboctahedron]", "Zn2, Zn3 and Zn5": "4 Pd at 2.68 to 2.70 Å and 8 Zn at 2.68 to 2.71 Å [cuboctahedron]", "Zn4": "2 Ni at 2.59 Å, 8 Zn (2 at 2.59, 4 at 2.68 and 2 at 2.71 Å) and 2 Pd at 2.70 Å [cuboctahedron]"}, "shortest_distances_of_other_pairs_Å": {"Ni–Pd": 3.68, "Ni–Ni": 3.79, "Pd–Pd": 3.79}, "lowest_mixture_of_other_formulas": [{"formula": "PdZn3", "space_group": "I4/mmm", "share_of_atoms": 0.75, "formation_energy_eV_per_atom": -0.376, "structure_is_from": "the Materials Project"}, {"formula": "Ni16Zn53", "space_group": "Cmce", "share_of_atoms": 0.233, "formation_energy_eV_per_atom": -0.201, "structure_is_from": "the Materials Project"}, {"formula": "NiZn", "space_group": "P4/mmm", "share_of_atoms": 0.017, "formation_energy_eV_per_atom": -0.254, "structure_is_from": "the Materials Project"}], "energy_above_that_mixture_meV_per_atom": 28}, "structure": {"cell": {"a": 3.794, "c": 15.053}, "sites": [["Ni", "1a", 0, 0, 0], ["Pd", "1b", 0, 0, 0.5], ["Pd", "2g", 0, 0, 0.2447], ["Zn", "1c", 0.5, 0.5, 0], ["Zn", "1d", 0.5, 0.5, 0.5], ["Zn", "2h", 0.5, 0.5, 0.2455], ["Zn", "4i", 0, 0.5, 0.1169], ["Zn", "4i", 0, 0.5, 0.3724]], "relaxed_in": "r²SCAN", "before_relaxation": {"source": "a calculated one from the Alexandria database", "space_group": "P4/mmm", "cell": {"a": 3.837, "c": 15.415}, "sites": [["Ni", "1a", 0, 0, 0], ["Pd", "1b", 0, 0, 0.5], ["Pd", "2g", 0, 0, 0.2454], ["Zn", "1c", 0.5, 0.5, 0], ["Zn", "1d", 0.5, 0.5, 0.5], ["Zn", "2h", 0.5, 0.5, 0.2465], ["Zn", "4i", 0, 0.5, 0.1178], ["Zn", "4i", 0, 0.5, 0.3733]]}}, "notes_on_the_results": {"notes": ["The relaxed crystal is itself among the listed phases, one from Alexandria.", "No lower state came from starting with parallel or opposed spins."]}, "run_times": {"relaxation_and_ground_state": ["The learned potential PET-OMat, first guess at the structure, which DFT may not use (16 atoms): 9 s on 4 vCPUs (Intel Xeon).", "r²SCAN single point, 7 runs (16 atoms): from 12 s (36 k-points, spin-polarised) to 26 s (196 k-points, spin-polarised, light settings) on 4 vCPUs, summing to 2.0 min.", "r²SCAN single point, 4 runs: from 13 s (32 atoms, 100 k-points, spin-polarised, light settings) to 29 s (32 atoms, 98 k-points, spin-polarised, light settings) on 16 vCPUs, summing to 86 s.", "r²SCAN relaxation, 2 runs (16 atoms): 12 s (196 k-points, 5 steps) and 77 s (972 k-points, 11 steps) on 16 vCPUs (AMD EPYC).", "r²SCAN single point with band energies (16 atoms, 256 k-points, bands at 111 k-points): 11 s on 16 vCPUs (AMD EPYC).", "Together these used 58 vCPU-minutes."]}}